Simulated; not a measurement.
{"formula": "Sc2O3", "space_group": "C2/m", "property": "point defect", "of": {"defect": "Zr on Sc's site", "site": ["Sc", "4i", 0.1358, 0, 0.4867]}, "method": {"name": "HSE06 supercell at one k-point, with the atoms held where r²SCAN left them after a search in PBEsol, and corrected for its size", "program": "VASP 6.6.1, with our DFT code for the band gap and the permittivities, and pydefect 0.10.1 for the correction"}, "notes": ["Charges from +1 to −1 were calculated, in a supercell of 75 atoms whose images lie 9.5 Å apart. There, at one mean-value k-point, away from Γ, VASP relaxed twelve defect structures with PBEsol, and then, with r²SCAN, the best at each charge that the defect held. A relaxation stops, often at its first step in the second functional, once it is predicted to gain under 4 meV more in the first or 8 meV in the second, and that gain is counted. One that runs out of steps may have up to 50 meV left. The size correction (after Kumagai and Oba) uses a static permittivity of 22 to 26 by axis. Of three sites it is on the one that is lowest at a charge of +1, by 0.10 and 0.24 eV in PBEsol. Its other charges were started only there, and on another site its levels may differ.", "Only the nearest neighbours are listed, so longer bonds may be left out.", "The remaining notes are on the crystal's structure and ground state.", "The gap in r²SCAN is typically 20 to 30% too narrow, by our tests."], "caution": "Some of these results are doubtful; see the notes after them.", "values": {"host_band_gap_eV": 5.23, "stable_charges": [1, 0], "further_charges_may_be_stable": true, "transition_levels": [{"charges": "+1/0", "above_valence_band_eV": 4.81, "below_conduction_band_eV": 0.42}]}, "structure": {"cell": {"a": 13.244, "b": 3.192, "c": 7.995, "beta": 100.61}, "sites": [["Sc", "4i", 0.1358, 0, 0.4867], ["Sc", "4i", 0.1917, 0, 0.1365], ["Sc", "4i", 0.4689, 0, 0.184], ["O", "2a", 0, 0, 0], ["O", "4i", 0.033, 0, 0.6586], ["O", "4i", 0.2907, 0, 0.3785], ["O", "4i", 0.3263, 0, 0.0349], ["O", "4i", 0.3741, 0, 0.7206]], "relaxed_in": "r²SCAN", "starting_structure": "a calculated one from the Open Quantum Materials Database"}, "ground_state": {"method": "r²SCAN", "program": "our DFT code", "energy_above_hull_meV_per_atom": 66, "magnetic_order": "none"}, "notes_on_the_results": {"notes": ["VASP then ran HSE06 on three of the defect's structures and on the perfect cell, with the atoms held. Those are the states that were stable in r²SCAN or might become so, with any other spin that lay lowest in PBEsol but that neither of the two could hold, and the hybrid hasn't tested any other charge. The valence-band top is the perfect cell's highest level, moved by r²SCAN's step from its k-point to the true top, and the gap of 5.2 eV is HSE06's by our DFT code.", "As the Fermi level rises through the gap, the defect's charge goes from +1 to 0. (+1/0) lies 4.81 eV above the valence-band top and 0.42 eV below the conduction-band bottom. No negative state was found to be stable in the gap.", "Counting from the valence-band top, the study from r²SCAN's energies, in the same gap, has (+1/0) at 4.56 eV.", "At a charge of +1, it has 7 O at 2.07 to 2.32 Å, where Sc had 7 O at 2.07 to 2.37 Å. At a charge of 0, with one unpaired electron and 62% of the atoms' spin on one Zr and one Sc, it has 7 O at 2.12 to 2.28 Å, where Sc had 7 O at 2.07 to 2.37 Å.", "Where Zr has a partly filled d or f shell, its levels are less sure, since its structures and spins come from semilocal functionals, and a hybrid too can misplace such a shell. At a charge of −1 the extra electrons spread widely from each of the search's usual starting structures that settled in PBEsol, whose conduction band lies too low. So four distorted starting structures were relaxed again at a k-point where that band lies 0.12 eV higher. The lowest structure that kept those electrons localised gave no such state back at the usual k-point, with its atoms held. A DX centre isn't ruled out.", "HSE06 often makes so wide a gap too narrow, by a few tenths of an eV or, in the widest, by over 2 eV, so levels may lie further from one edge or both than is given, and one just inside the true gap may be missed.", "The remaining notes are on the crystal's structure and ground state.", "The crystal lies 66 meV per atom above another structure of this formula, a measured one (COD 4501808) in space group Ia-3."], "on_the_method": {"known_error": "Twenty donors' levels were 0.13 eV from measured ones on average, but the eight deeper than 0.1 eV were 0.3 off and the worst 1.2."}}, "run_times": {"this_property": ["Our DFT code, r²SCAN single point (15 atoms, 60 k-points): 5 s on 4 vCPUs (Intel Xeon 6975P-C).", "Our DFT code, HSE06 single point with band energies (15 atoms, 36 k-points, bands at 4 k-points): 59 s on 16 vCPUs (AMD EPYC).", "Our DFT code, r²SCAN single point with band energies (15 atoms, 144 k-points, bands at 4 k-points): 13 s on 4 vCPUs (Intel Xeon 6975P-C).", "Our DFT code, r²SCAN DFPT Γ-point phonons, permittivity and Born charges with their ground state (15 atoms, 60 k-points, further k-points of its own for the field's response): 23 s on 16 vCPUs (AMD EPYC).", "pydefect, finite-size charge corrections, 20 runs: 2 to 5 s each on 4 vCPUs, summing to 60 s.", "Its runs, timed or not, include those on the perfect crystal, and the semilocal search for the defect's structures."]}}